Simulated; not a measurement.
{"formula": "SrRu2GeN", "space_group": "Cmcm", "property": "optical response and colour of a metal", "method": {"name": "r²SCAN", "program": "dft", "known_error": "In our tests on 21 metals, its reflectance near 633 nm missed the measured one by 4 percentage points in the median, but by 19 to 28 in copper, TiN and AuAl₂, and in an earlier test by 38 in VN."}, "notes": ["The spectrum is that of independent particles, without local fields or spin–orbit coupling. The free electrons' damping isn't calculated, but taken as 0.1 eV. The transitions between bands are smeared by 0.1 eV, and their lifetimes, which would smooth peaks and dips, are left out.", "A reflectance is a flat surface's at normal incidence, and the colour is that of its mirror reflection in daylight. They and ε are means over polarisations. The film is free-standing and has that mean ε, and the sunlight is AM1.5G. The sphere is far smaller than the wavelength, and a value for a range is a mean over photon energy.", "The lowest plasmon is taken as the first energy at which ε₁ rises through zero with an ε₂ under 2, or under 5 if that zero is sharp. The strongest peak of energy loss can lie far higher. Over 8 eV ε₁ often grazes zero, so the plasmon can be many eV wide, and another zero could have counted. Its energy hasn't been tested against measurement."], "values": {"unscreened_plasma_energy_of_free_electrons_eV": 3.47, "least_unscreened_plasma_energy_over_polarisations_eV": 3.37, "polarisation_of_plasmon_and_onset": "none, as they are those of the mean ε", "lowest_plasmon_eV": 15.45, "interband_onset_eV": null, "reflectance_percent": {"450 nm": 52, "550 nm": 52, "633 nm": 52, "650 nm": 53}, "permittivity_at_633_nm": {"ε1": 2.4, "ε2": 22}, "interband_ε2": {"0.5 eV": 56, "0.75 eV": 32, "1 eV": 25, "1.25 eV": 21, "1.5 eV": 22, "2 eV": 23, "3 eV": 14, "5 eV": 5.1}, "colour_CIELAB": {"L*": 77, "a*": 0, "b*": 0, "C*": 0}, "sunlight_absorbed_by_an_opaque_piece_percent": 45, "daylight_through_a_10_nm_film_percent": 21, "width_of_hyperbolic_range_eV": 0.0, "absorption_of_a_small_sphere_in_water_um2_per_um3": {"400 to 700 nm": 14, "700 to 1350 nm": 6.1}, "mean_interband_ε2_from_800_to_2500_nm": 28}, "structure": {"cell": {"a": 3.957, "b": 11.209, "c": 7.323}, "sites": [["Sr", "4c", 0, 0.4531, 0.25], ["Ru", "8f", 0, 0.1611, 0.0547], ["Ge", "4c", 0, 0.7297, 0.25], ["N", "4a", 0, 0, 0]], "relaxed_in": "r²SCAN", "starting_structure": "a calculated one from the Alexandria database"}, "ground_state": {"method": "r²SCAN", "program": "dft", "energy_above_hull_meV_per_atom": 0, "magnetic_order": "none"}, "notes_on_the_results": {"notes": ["The free electrons' plasma energy is 3.47 eV (3.4 along a, 3.6 along b and 3.4 along c). The mean ε₁ first rises through zero at 1.13 eV, but with an ε₂ of 23 that is too damped to count as a plasmon. The lowest zero that is sharp, or has little loss, is the plasmon at 15.45 eV.", "Up to 8 eV, the mean ε₂ of the transitions between bands has a local peak of 4.9 at 6.7 eV. It is already over 1 at 0.3 eV, the lowest energy that is looked at, so no onset is given. A clear window, in which it stays under 1 just above the plasmon, is looked for only where the plasmon lies under 5 eV.", "At 633 nm, by axis, ε is 0.96 + 14i along a, 3.4 + 35i along b and 2.7 + 19i along c. Depending on the polarisation, it reflects 46% along a, 61% along b and 50% along c, a contrast of 15 points.", "The absorption of a small sphere of it in water has no strong, clear peak between 0.5 and 5 eV, but rises to 81 μm² per μm³ by 5 eV. The sphere's plasmon needs ε₁ near −3.5 and a small ε₂.", "From 4.38 eV to 6.06 eV, ε₁ is negative for one polarisation and positive for another, and that is the widest of several such stretches. But to count as hyperbolic it has to be larger in size than ε₂ in both, and no such range is 0.05 eV wide. Within that stretch it comes nearest at 4.96 eV, where ε is 0.99 + 5.6i along a, −1.7 + 4.0i along b and −0.66 + 5.8i along c."]}, "run_times": {"this_property": ["r²SCAN single point with independent-particle optics (10 atoms, 384 k-points, 79 empty bands): 42 min on 4 vCPUs (AMD EPYC)."]}}